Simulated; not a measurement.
{"formula": "PdSe", "space_group": "P4_2/mbc", "property": "point defect", "of": {"defect": "interstitial Cu"}, "method": {"name": "HSE06 supercell at one k-point, with the atoms held where r²SCAN left them after a search in PBEsol, and corrected for its size", "program": "VASP 6.6.1, with our DFT code for the band gap and the permittivities, and pydefect 0.10.1 for the correction", "known_error": "Twelve levels of V to Ni in five semiconductors, none an oxide or halide, lay 0.2 eV too near the valence band on average and up to 0.75."}, "notes": ["Charges from +3 to −1 were calculated, in a supercell of 96 atoms whose images lie 13.7 Å apart. There, at one mean-value k-point, away from Γ, VASP relaxed 14 defect structures with PBEsol, and then, with r²SCAN, the best at each charge that the defect held. A relaxation stops, often at its first step in the second functional, once it is predicted to gain under 4 meV more in the first or 8 meV in the second, and that gain is counted. One that runs out of steps may have up to 50 meV left. The size correction (after Kumagai and Oba) uses a static permittivity of 20 to 21 by axis, from our DFT code's perturbation theory with r²SCAN. That functional gives this crystal a direct gap of only 0.50 eV, so the permittivity is a rough one, from a coarse k-mesh that avoids the points of high symmetry.", "Only its likeliest places were calculated, so a lower one may have been missed. Only the nearest neighbours are listed, so longer bonds may be left out.", "A shallow level's depth isn't the hybrid's own, since the model takes its mass and permittivity from the study in r²SCAN."], "caution": "Some of these results are doubtful; see the notes after them.", "structure": {"cell": {"a": 11.688, "c": 7.057}, "sites": [["Pd", "8g", 0.1128, 0.6128, 0.25], ["Pd", "8h", 0.0448, 0.1303, 0], ["Pd", "8h", 0.2314, 0.3578, 0], ["Se", "8g", 0.4036, 0.9036, 0.25], ["Se", "16i", 0.1103, 0.823, 0.2245]], "relaxed_in": "r²SCAN", "starting_structure": "a measured one from the Crystallography Open Database"}, "values": {"host_band_gap_eV": 0.92, "stable_charges": [1, 0], "transition_levels": [{"charges": "+1/0", "above_valence_band_eV": 0.91, "below_conduction_band_eV": 0.01, "kind": "shallow donor"}]}, "ground_state": {"method": "r²SCAN", "program": "our DFT code", "energy_above_hull_meV_per_atom": 0, "magnetic_order": "none"}, "notes_on_the_results": {"notes": ["VASP then ran HSE06 on two of the defect's structures and on the perfect cell, with the atoms held. Those are the states that were stable in r²SCAN or might become so, with any other spin that lay lowest in PBEsol but that neither of the two could hold, and the hybrid hasn't tested any other charge. The valence-band top is the perfect cell's highest level, moved by r²SCAN's step from its k-point to the true top, and the gap of 0.9 eV is HSE06's by our DFT code.", "As the Fermi level rises through the gap, the defect's charge goes from +1 to 0. (+1/0) is shallow: no deeper state of its electron was found, and a hydrogen-like model with a calculated band mass of 0.36 free-electron masses binds it by roughly 0.011 eV. No negative state was found to be stable in the gap.", "Counting from the valence-band top, the study from r²SCAN's energies, in the same gap, has (+1/0) shallow, about 0.011 eV from the conduction-band bottom by a hydrogen-like model.", "At a charge of +1, it has 4 Se at 2.35 to 2.78 Å and 4 Pd at 2.51 to 2.72 Å.", "In HSE06 some of the charge is in a band at a charge of 0, so that state is left out.", "Where Cu has a partly filled d or f shell, its levels are less sure, since its structures and spins come from semilocal functionals, and a hybrid too can misplace such a shell. This method can miss carriers that trap themselves on low-spin Co in its oxides, so it may miss one on Pd here, and a shallow level may in truth be deep.", "These further numbers aren't settled. A state at a charge of 0 isn't counted, since some of the charge is in a band. If it is counted, then by HSE06's own states, at +1 and 0, (+1/0) lies 0.05 eV below the conduction-band bottom. The energy of so spread an electron depends on the cell. At its one k-point, the perfect crystal's lowest empty level lies 0.13 eV above the conduction-band bottom, and the electron gains up to 0.07 eV by exchange with itself.", "Another form of this crystal is 1 meV per atom lower, so this one may be unstable to a distortion that this supercell can't hold.", "The remaining notes are on the crystal's structure and ground state.", "In r²SCAN, a gap as narrow as this crystal's is often half the real one, or less."]}, "run_times": {"this_property": ["Our DFT code, r²SCAN single point (48 atoms, 12 k-points): 3.4 min on 4 vCPUs (AMD EPYC 7R43).", "Our DFT code, HSE06 single point with band energies (48 atoms, 4 k-points, bands at 6 k-points): 9.0 min on 32 vCPUs (AMD EPYC).", "Our DFT code, HSE06 single point (48 atoms, 4 k-points): 3.1 min on 32 vCPUs (AMD EPYC).", "Our DFT code, r²SCAN single point with band energies (48 atoms, 36 k-points, bands at 4 k-points): 2.7 min on 4 vCPUs (Intel Xeon Platinum 8259CL).", "Our DFT code, r²SCAN DFPT permittivity and Born charges with their ground state (48 atoms, 8 k-points): 33 min on 16 vCPUs (AMD EPYC).", "Our DFT code, r²SCAN DFPT Γ-point phonons with their ground state (48 atoms, 8 k-points): 13 min on one H100 GPU.", "pydefect, finite-size charge corrections, 16 runs: 2 to 3 s each on 4 vCPUs (AMD EPYC), summing to 34 s.", "Its runs, timed or not, include those on the perfect crystal, and the semilocal search for the defect's structures."]}}